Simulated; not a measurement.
{"formula": "Sn4BiSb3", "space_group": "Pm-3m", "property": "orbital make-up of the electronic states", "method": {"name": "r²SCAN+rVV10, with Löwdin's projections of the states", "program": "our DFT code", "known_error": "In our tests on 61 crystals, our DFT code and VASP agreed within 0.05 eV on a centre and 1 point on a share nine times in ten, but another choice of orbitals often changes a share by 10 to 60% of itself, and typically moves a centre by 0.1 eV, or by 0.3 for an early metal's d and 0.7 for a metal's p."}, "notes": ["Our DFT code projects the states on free atoms' orbitals, made orthogonal by Löwdin's method, and our own script averages over energy, so counts and shares are approximate.", "A shell's centre is the mean energy of the middle 80% of its filled states, over all its element's atoms, and its marks are the means around their 10% and 90% points. Its count includes its share of the bonds, so a formally empty shell has one too.", "Energies are from the Fermi level, and states are counted down to −17 eV. A shell may have gaps between its marks, so its centre is a mean and needn't be a level. Weight in a distant band can pull a mark far out, and the centre too.", "Densities of states are of both spins, and are converged to about 5%, except beside narrow peaks and in dips. Those at the Fermi level are averaged over about 0.1 eV, so beside a steep edge they take in its tail.", "The rest of the states lies in shells that aren't named, such as most elements' outer s, or in no orbital, as between the atoms.", "These states are calculated without spin–orbit coupling, which would split Bi 6p, Sb 5p and Sn 5p."], "structure": {"cell": {"a": 6.151}, "sites": [["Sn", "1a", 0, 0, 0], ["Sn", "3c", 0, 0.5, 0.5], ["Bi", "1b", 0.5, 0.5, 0.5], ["Sb", "3d", 0.5, 0, 0]], "relaxed_in": "r²SCAN+rVV10", "starting_structure": "a calculated one from the Alexandria database"}, "values": {"filled_shells": {"Sn 5s": {"electrons_per_atom": 1.6, "centre_eV": -6.84, "lower_mark_eV": -10.5, "upper_mark_eV": -2.1}, "Sn 5p": {"electrons_per_atom": 2.3, "centre_eV": -3.33, "lower_mark_eV": null, "upper_mark_eV": -0.7}, "Bi 6s": {"electrons_per_atom": 1.7, "centre_eV": -10.95, "lower_mark_eV": -12.2, "upper_mark_eV": -5.3}, "Bi 6p": {"electrons_per_atom": 3.2, "centre_eV": -2.98, "lower_mark_eV": -7.4, "upper_mark_eV": -0.6}, "Sb 5s": {"electrons_per_atom": 1.7, "centre_eV": -9.07, "lower_mark_eV": -10.9, "upper_mark_eV": -4.1}, "Sb 5p": {"electrons_per_atom": 3.3, "centre_eV": -2.8, "lower_mark_eV": -7.0, "upper_mark_eV": -0.5}}, "states_at_the_fermi_level_per_eV_per_atom": 0.45, "mean_states_per_eV_per_atom_in_ranges_from_the_fermi_level": {"−1.5 to 0 eV": 0.58, "−0.3 to 0 eV": 0.55, "0 to 0.3 eV": 0.38, "0 to 1.5 eV": 0.38}, "shares_at_the_fermi_level_percent": {"Sn 5p": 34, "Sb 5p": 34, "Sn 5s": 14, "Bi 6p": 11, "Sb 5s": 3, "Bi 6s": 1, "the rest": 3}, "states_at_the_fermi_level_per_eV_per_atom_of_its_element": {"Sn 5s": 0.12, "Sn 5p": 0.31, "Bi 6s": 0.036, "Bi 6p": 0.39, "Sb 5s": 0.038, "Sb 5p": 0.41}}, "ground_state": {"method": "r²SCAN+rVV10", "program": "our DFT code", "energy_above_hull_meV_per_atom": 28, "magnetic_order": "none"}, "notes_on_the_results": {"notes": ["Part of Sn 5p lies far down, among the s bands, which pull its lower mark down to −9.8 eV, so that isn't given as a value.", "Within 1.5 eV of the Fermi level the density of states, per eV and atom and averaged over about 0.1 eV, is highest (0.67) at −1.10 eV. Within 1.5 eV of the Fermi level it is lowest (0.21) at +1.30 eV."]}, "run_times": {"this_property": ["Our DFT code, r²SCAN+rVV10 single point with density of states (8 atoms, 6×6×6 k-mesh, 11×11×11 k-mesh for the density of states): 22 s on 4 vCPUs (AMD EPYC)."]}}